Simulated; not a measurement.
{"formula": "HfS2", "space_group": "P-3m1", "property": "a dopant's or impurity's charge states, levels and formation energy", "of": {"defect": "interstitial C"}, "series": ["Guests between the atoms in HfS2 (P-3m1)", "C between the atoms in different crystals"], "results": {"r²SCAN+rVV10": {"method": {"name": "r²SCAN+rVV10 supercell at one k-point, searched from several starting structures in PBEsol, corrected for its size, and set against HSE06's band edges, with the energies of the states that are stable or nearly so from a larger supercell of 108 atoms at four k-points", "program": "VASP 6.6.1 for the supercells and the alignment of the band edges, and our DFT code for the host's permittivities, gap in HSE06 and competing phases, with our own scripts for the search, the relaxations and the size correction", "known_error": "As it's run here, against 10 measured levels of interstitials (all in Si or Ge), this method was 0.08 eV off on average, or 7% of the gap (18% at worst), where guessing mid-gap is 27% off. Any that it didn't find in the gap (2) count as at its edge. That passed our mark. The tests of the method as it's run here weren't blind: the calculation, and our rules for which values count, were refined after results on those cases had been seen, though nothing was fitted to them. Formation energies were checked only for 8 interstitial 3d metals in Si, and were 0.43 eV (16%) from measured ones on average, and mostly too low.", "formation_energies": "They are VASP's, all raised by 0.03 eV, which is our DFT code's difference from it on single points at a charge of 0, each with its own elements. That is because VASP's PAW files here are lighter."}, "values": {"host_band_gap_in_HSE06_eV": 1.85, "stable_charges": [4, 2, 1, 0, -1, -2], "further_charges_may_be_stable": true, "transition_levels": [{"charges": "+4/+2", "above_valence_band_eV": 0.44, "below_conduction_band_eV": 1.42}, {"charges": "+2/+1", "above_valence_band_eV": 0.61, "below_conduction_band_eV": 1.24}, {"charges": "+1/0", "above_valence_band_eV": 0.69, "below_conduction_band_eV": 1.17}, {"charges": "0/-1", "above_valence_band_eV": 0.96, "below_conduction_band_eV": 0.89}, {"charges": "-1/-2", "above_valence_band_eV": 1.08, "below_conduction_band_eV": 0.77}], "formation_energy_with_fermi_level_at_valence_band_top_eV": {"+4": 1.73, "+3": 2.22, "+2": 2.61, "+1": 3.22, "0": 3.91, "-1": 4.87, "-2": 5.95}, "formation_energy_with_fermi_level_in_mid_gap_eV": 3.91, "growth_for_these_energies": {"favours_the_defect": "most", "chemical_potentials_from_elements_at_0_K_eV": {"C": 0.0}, "in_equilibrium_with": ["elemental C"]}, "unpaired_electrons": {"+4": 0, "+2": 0, "+1": 1, "0": null, "-1": 1, "-2": 0}}, "bader_charges": {"method": "Bader's partition of r²SCAN+rVV10's density in our DFT code, on VASP's structures and spins, in units of e. They are usually much smaller than formal charges.", "by_the_cell's_charge": {"+4": {"guest": -0.4, "nearest_neighbours": [{"element": "S", "count": 3, "mean_charge": -0.32, "in_the_perfect_crystal": -1.12}]}, "+2": {"guest": -1.48, "nearest_neighbours": [{"element": "S", "count": 1, "mean_charge": 1.05, "in_the_perfect_crystal": -1.12}]}, "+1": {"guest": -1.4, "nearest_neighbours": [{"element": "S", "count": 1, "mean_charge": 0.61, "in_the_perfect_crystal": -1.12}]}, "0": {"guest": -1.38, "nearest_neighbours": [{"element": "S", "count": 1, "mean_charge": 0.29, "in_the_perfect_crystal": -1.12}]}, "−1": {"guest": -1.3, "nearest_neighbours": [{"element": "S", "count": 1, "mean_charge": -0.13, "in_the_perfect_crystal": -1.12}]}, "−2": {"guest": -1.38, "nearest_neighbours": [{"element": "Hf", "count": 1, "mean_charge": 2.13, "in_the_perfect_crystal": 2.25}, {"element": "S", "count": 1, "mean_charge": -0.33, "in_the_perfect_crystal": -1.12}]}}}, "second_code": {"method": "Our DFT code repeated the stable states in r²SCAN+rVV10 as single points on VASP's structures and spins, with its own PAW files and its own energies of the elements. It then searched each for a lower electronic state, with the spin free and the atoms held. The structures, the band edges, any change in a larger supercell and any hydrogen-like estimate are taken from the first calculation, so those aren't checked.", "levels_above_valence_band": {"(+4/+2)": {"VASP_eV": 0.44, "dft_eV": 0.43, "difference_as_percent_of_the_gap": -0.6}, "(+2/+1)": {"VASP_eV": 0.61, "dft_eV": 0.62, "difference_as_percent_of_the_gap": 0.4}, "(+1/0)": {"VASP_eV": 0.69, "dft_eV": 0.67, "difference_as_percent_of_the_gap": -0.8}, "(0/−1)": {"VASP_eV": 0.96, "dft_eV": 0.96, "difference_as_percent_of_the_gap": -0.1}, "(−1/−2)": {"VASP_eV": 1.08, "dft_eV": 1.05, "difference_as_percent_of_the_gap": -1.8}}, "formation_energy_from_the_elements_in_mid_gap": {"VASP_eV": 3.88, "dft_eV": 3.91, "difference_as_percent": 0.6}, "search_by_charge": {"+4": "It found no state more than 0.05 eV lower.", "+2": "It found no state more than 0.05 eV lower.", "+1": "It found no state more than 0.05 eV lower.", "0": "It found no state more than 0.05 eV lower.", "−1": "It found no state more than 0.05 eV lower.", "−2": "It found no state more than 0.05 eV lower."}}, "g0w0": {"method": "Our DFT code ran G₀W₀ from r²SCAN, without spin–orbit coupling, on the host's own cell, with a k-mesh of 5×5×3, and on the defect's closed shells, with the supercell's 54 sites and one k-point. A closed shell's quasiparticle gives the level with the atoms held, and our own code corrects that for the cell's size, taking its charge as a point. VASP's energy of the relaxation that follows is added where an electron leaves, and subtracted where one arrives. A level that takes several electrons at once is the mean of its steps. These levels weren't converged in the cell's size or checked against measurements, and a d or f level can depend strongly on the functional from which G₀W₀ starts.", "host's_gap_eV": 2.15, "levels": {"(+2/+1)": {"r²SCAN+rVV10's_level_as_percent_of_HSE06's_gap": 33, "G₀W₀'s_level_above_its_valence_band_eV": 0.77, "as_percent_of_its_gap": 36, "steps": [{"from_charge": 2, "to_charge": 1, "G₀W₀'s_level_with_the_atoms_held_eV": 1.57, "r²SCAN+rVV10's_relaxation_energy_eV": 0.67, "change_in_a_larger_supercell_eV": -0.14}]}, "(+1/0)": {"r²SCAN+rVV10's_level_as_percent_of_HSE06's_gap": 37, "G₀W₀'s_level_above_its_valence_band_eV": 0.8, "as_percent_of_its_gap": 37, "steps": [{"from_charge": 0, "to_charge": 1, "G₀W₀'s_level_with_the_atoms_held_eV": 0.48, "r²SCAN+rVV10's_relaxation_energy_eV": 0.47, "change_in_a_larger_supercell_eV": -0.15}]}, "(0/−1)": {"r²SCAN+rVV10's_level_as_percent_of_HSE06's_gap": 52, "G₀W₀'s_level_above_its_valence_band_eV": 1.17, "as_percent_of_its_gap": 54, "steps": [{"from_charge": 0, "to_charge": -1, "G₀W₀'s_level_with_the_atoms_held_eV": 1.67, "r²SCAN+rVV10's_relaxation_energy_eV": 0.48, "change_in_a_larger_supercell_eV": -0.02}]}, "(−1/−2)": {"r²SCAN+rVV10's_level_as_percent_of_HSE06's_gap": 58, "G₀W₀'s_level_above_its_valence_band_eV": 1.26, "as_percent_of_its_gap": 58, "steps": [{"from_charge": -2, "to_charge": -1, "G₀W₀'s_level_with_the_atoms_held_eV": 1.06, "r²SCAN+rVV10's_relaxation_energy_eV": 0.45, "change_in_a_larger_supercell_eV": -0.25}]}}}}, "HSE06": {"method": {"name": "HSE06 supercell at one k-point, with the atoms relaxed from where r²SCAN+rVV10 left them after a search in PBEsol, and corrected for its size, with r²SCAN+rVV10's changes of energy in a larger supercell of 108 atoms at four k-points", "program": "Our DFT code, after the semilocal runs in VASP 6.6.1, with our own scripts for the search, the relaxations and the size correction", "known_error": "As it's run here, against 9 measured levels of interstitials (all in Si or Ge), this method was 0.13 eV off on average, or 12% of the gap (28% at worst), where guessing mid-gap is 26% off. Any that it didn't find in the gap (2) count as at its edge. That missed our pass mark, since it lacked over a fifth of the levels. It gave no value for 1 more. The tests of the method as it's run here weren't blind: the calculation, and our rules for which values count, were refined after results on those cases had been seen, though nothing was fitted to them."}, "values": {"host_band_gap_eV": 1.86, "stable_charges": [4, 3, 0, -1, -2], "further_charges_may_be_stable": true, "transition_levels": [{"charges": "+4/+3", "above_valence_band_eV": 0.45, "below_conduction_band_eV": 1.42}, {"charges": "+3/0", "above_valence_band_eV": 0.65, "below_conduction_band_eV": 1.22}, {"charges": "0/-1", "above_valence_band_eV": 0.95, "below_conduction_band_eV": 0.92}, {"charges": "-1/-2", "above_valence_band_eV": 1.1, "below_conduction_band_eV": 0.76}], "capture_of_a_carrier": {"check_of_the_relaxation_energy": {"method": "r²SCAN+rVV10 in VASP, on its own structures, corrected for each cell's size", "in_the_first_supercell_at_one_k_point_eV": 0.63, "in_108_atoms_with_four_k_points_eV": 0.66}, "charge_before": -1, "captures": "hole", "zero_phonon_line_eV": 0.95, "relaxation_energy_eV": 0.7, "mean_phonon_energy_meV": 47, "huang_rhys_factor": null, "classical_barrier_to_nonradiative_capture_eV": 0.02, "emission_peak_if_radiative_eV": null, "emission_width_at_300_K_eV": null}}}, "DD-RSH-CAM": {"method": {"name": "DD-RSH-CAM supercell at one k-point, with the atoms relaxed from where r²SCAN+rVV10 left them after a search in PBEsol, and corrected for its size, with r²SCAN+rVV10's changes of energy in a larger supercell of 108 atoms at four k-points", "program": "Our DFT code, after the semilocal runs in VASP 6.6.1, with our own scripts for the search, the relaxations and the size correction", "known_error": "As it's run here, against 9 measured levels of interstitials (all in Si or Ge), this method was 0.23 eV off on average, or 20% of the gap (54% at worst), and mostly too high, where guessing mid-gap is 26% off. Any that it didn't find in the gap (2) count as at its edge. That missed our pass mark, since it lacked over a fifth of the levels. It gave no value for 1 more. The tests of the method as it's run here weren't blind: the calculation, and our rules for which values count, were refined after results on those cases had been seen, though nothing was fitted to them."}, "values": {"host_band_gap_eV": 2.07, "stable_charges": [4, 3, 1, 0, -1, -2], "further_charges_may_be_stable": true, "transition_levels": [{"charges": "+4/+3", "above_valence_band_eV": 0.58, "below_conduction_band_eV": 1.48}, {"charges": "+3/+1", "above_valence_band_eV": 0.77, "below_conduction_band_eV": 1.3}, {"charges": "+1/0", "above_valence_band_eV": 0.78, "below_conduction_band_eV": 1.29}, {"charges": "0/-1", "above_valence_band_eV": 1.06, "below_conduction_band_eV": 1.0}, {"charges": "-1/-2", "above_valence_band_eV": 1.24, "below_conduction_band_eV": 0.83}]}}}, "formation_energy_from_the_elements_in_mid_gap": {"about": "The guest comes from its element at 0 K, and any atom that it replaces returns to its own, so no compound limits their chemical potentials. The Fermi level is in the middle of HSE06's gap, and each method has its own lowest charge there. The elements have r²SCAN's structures and magnetic orders in each method, but for weak moments and moves worth under 0.05 eV, and any change that r²SCAN found in a larger supercell is added in each. Unless it's noted otherwise, the r²SCAN and rev-vdW-DF2 values are VASP's, shifted by our DFT code's difference from it on single points in r²SCAN. The HSE06 value comes from the same code and supercells as its levels, with no dispersion forces. The rev-vdW-DF2 value comes from single points in VASP on r²SCAN's structures and spins, at each charge within 0.5 eV of the lowest in r²SCAN. HSE06's and rev-vdW-DF2's formation energies haven't been checked against measurements.", "r²SCAN+rVV10": {"program": "VASP, shifted towards our DFT code", "charge": 0, "energy_eV": 3.91}, "HSE06": {"program": "our DFT code", "charge": 0, "energy_eV": 4.2, "by_charge_with_fermi_level_at_valence_band_top_eV": {"+4": 1.8, "+3": 2.25, "0": 4.2, "−1": 5.14, "−2": 6.24}}, "rev-vdW-DF2": {"program": "VASP, shifted towards our DFT code", "charge": 0, "energy_eV": 3.55}, "agreement": {"on_the_sign": "they agree", "spread_eV": 0.65, "spread_as_percent_of_the_mean_size": 17}}, "explaining_quantities": {"about": "These are for the first supercell, and the charges that came out stable, except those whose energy is only an estimate. Each functional relaxes from the last one's structure, and stops once it's predicted to gain under 8 meV more (16 in r²SCAN, after its first step), so distances may be a few hundredths of an Å off its own minimum, or still the last one's. One k-point can split bonds that should be equal, by as much as 6% for a soft centre in a narrow gap, and so a splitting of that size doesn't show a real distortion. A guest's move off its site may be false too. Orbitals are Kohn–Sham ones at the supercell's one k-point, which misses the band edges, and count from that functional's own valence-band top with no correction for the cell's charge, so they aren't transition levels. The nearest atoms needn't all be bonded.", "host_band_edges_on_r²SCAN+rVV10's_structure_with_the_mean_potentials_aligned": {"r²SCAN+rVV10": {"valence_band_top_eV": 0.0, "conduction_band_bottom_eV": 1.35}, "HSE06": {"valence_band_top_eV": -0.3, "conduction_band_bottom_eV": 1.56}}, "host_static_permittivity_in_r²SCAN_principal_values": [5.4, 35.5, 35.5], "r²SCAN+rVV10": {"moments_and_shares": "within VASP's atomic spheres", "by_charge": {"+4": {"nearest_atoms_Å": {"S": [1.71, 1.72, 1.73, 3.05]}, "largest_move_of_a_host_atom_Å": 0.53, "the_cell's_moment_μB": 0, "highest_filled_orbital": {"eV": -0.28, "percent_on_the_guest": 0}, "lowest_empty_orbital": {"eV": 0.8, "percent_on_the_guest": 35}}, "+2": {"nearest_atoms_Å": {"S": [1.54], "Hf": [2.43, 2.53, 2.56]}, "largest_move_of_a_host_atom_Å": 1.19, "the_cell's_moment_μB": 0, "highest_filled_orbital": {"eV": -0.27, "percent_on_the_guest": 0}, "lowest_empty_orbital": {"eV": 0.83, "percent_on_the_guest": 17}}, "+1": {"nearest_atoms_Å": {"S": [1.59], "Hf": [2.35, 2.36, 2.44]}, "largest_move_of_a_host_atom_Å": 1.14, "the_cell's_moment_μB": 1, "moment_on_the_guest_μB": 0.19, "highest_filled_orbital": {"eV": 0.13, "percent_on_the_guest": 17}, "lowest_empty_orbital": {"eV": 0.78, "percent_on_the_guest": 17}}, "0": {"is_settled": false, "nearest_atoms_Å": {"S": [1.62], "Hf": [2.24, 2.26, 2.32]}, "largest_move_of_a_host_atom_Å": 1.11, "the_cell's_moment_μB": 0, "highest_filled_orbital": {"eV": 0.35, "percent_on_the_guest": 17}, "lowest_empty_orbital": {"eV": 0.92, "percent_on_the_guest": 17}}, "-1": {"nearest_atoms_Å": {"S": [1.66], "Hf": [2.07, 2.29, 2.29]}, "largest_move_of_a_host_atom_Å": 0.91, "the_cell's_moment_μB": 1, "moment_on_the_guest_μB": 0.19, "highest_filled_orbital": {"eV": 0.48, "percent_on_the_guest": 17}, "lowest_empty_orbital": {"eV": 1.06, "percent_on_the_guest": 17}}, "-2": {"nearest_atoms_Å": {"S": [1.69], "Hf": [2.0, 2.25, 2.25]}, "largest_move_of_a_host_atom_Å": 0.91, "the_cell's_moment_μB": 0, "highest_filled_orbital": {"eV": 0.94, "percent_on_the_guest": 18}, "lowest_empty_orbital": {"eV": 1.43, "percent_on_the_guest": 0}}}}, "HSE06": {"moments_and_shares": "Hirshfeld's and Voronoi's, in our DFT code", "by_charge": {"+4": {"nearest_atoms_Å": {"S": [1.7, 1.71, 1.72, 3.05]}, "largest_move_of_a_host_atom_Å": 0.53, "the_cell's_moment_μB": 0, "highest_filled_orbital": {"eV": -0.3, "percent_on_the_guest": 0}, "lowest_empty_orbital": {"eV": 1.35, "percent_on_the_guest": 31}}, "+3": {"nearest_atoms_Å": {"S": [1.73, 1.75, 1.76, 3.08]}, "largest_move_of_a_host_atom_Å": 0.51, "the_cell's_moment_μB": 1, "moment_on_the_guest_μB": 0.46, "highest_filled_orbital": {"eV": 0.3, "percent_on_the_guest": 30}, "lowest_empty_orbital": {"eV": 1.87, "percent_on_the_guest": 5}}, "0": {"nearest_atoms_Å": {"S": [1.61], "Hf": [2.25, 2.27, 2.31]}, "largest_move_of_a_host_atom_Å": 1.09, "the_cell's_moment_μB": 0, "highest_filled_orbital": {"eV": 0.32, "percent_on_the_guest": 23}, "lowest_empty_orbital": {"eV": 1.5, "percent_on_the_guest": 22}}, "-1": {"nearest_atoms_Å": {"S": [1.66], "Hf": [2.08, 2.28, 2.29]}, "largest_move_of_a_host_atom_Å": 0.91, "the_cell's_moment_μB": 1, "moment_on_the_guest_μB": 0.28, "highest_filled_orbital": {"eV": 0.48, "percent_on_the_guest": 23}, "lowest_empty_orbital": {"eV": 1.6, "percent_on_the_guest": 25}}, "-2": {"nearest_atoms_Å": {"S": [1.69], "Hf": [2.0, 2.24, 2.25]}, "largest_move_of_a_host_atom_Å": 0.91, "the_cell's_moment_μB": 0, "highest_filled_orbital": {"eV": 0.98, "percent_on_the_guest": 25}, "lowest_empty_orbital": {"eV": 1.95, "percent_on_the_guest": 0}}}}, "DD-RSH-CAM": {"moments_and_shares": "Hirshfeld's and Voronoi's, in our DFT code", "by_charge": {"+4": {"nearest_atoms_Å": {"S": [1.7, 1.71, 1.72, 3.04]}, "largest_move_of_a_host_atom_Å": 0.54, "the_cell's_moment_μB": 0, "highest_filled_orbital": {"eV": -0.3, "percent_on_the_guest": 0}, "lowest_empty_orbital": {"eV": 1.62, "percent_on_the_guest": 31}}, "+3": {"nearest_atoms_Å": {"S": [1.73, 1.75, 1.76, 3.08]}, "largest_move_of_a_host_atom_Å": 0.51, "the_cell's_moment_μB": 1, "moment_on_the_guest_μB": 0.47, "highest_filled_orbital": {"eV": 0.29, "percent_on_the_guest": 29}, "lowest_empty_orbital": {"eV": 2.08, "percent_on_the_guest": 1}}, "+1": {"nearest_atoms_Å": {"S": [1.57], "Hf": [2.38, 2.39, 2.45]}, "largest_move_of_a_host_atom_Å": 1.12, "the_cell's_moment_μB": 1, "moment_on_the_guest_μB": 0.3, "highest_filled_orbital": {"eV": 0.15, "percent_on_the_guest": 22}, "lowest_empty_orbital": {"eV": 1.57, "percent_on_the_guest": 22}}, "0": {"nearest_atoms_Å": {"S": [1.61], "Hf": [2.25, 2.27, 2.31]}, "largest_move_of_a_host_atom_Å": 1.09, "the_cell's_moment_μB": 0, "highest_filled_orbital": {"eV": 0.34, "percent_on_the_guest": 23}, "lowest_empty_orbital": {"eV": 1.76, "percent_on_the_guest": 22}}, "-1": {"nearest_atoms_Å": {"S": [1.66], "Hf": [2.08, 2.29, 2.29]}, "largest_move_of_a_host_atom_Å": 0.91, "the_cell's_moment_μB": 1, "moment_on_the_guest_μB": 0.29, "highest_filled_orbital": {"eV": 0.49, "percent_on_the_guest": 23}, "lowest_empty_orbital": {"eV": 1.83, "percent_on_the_guest": 24}}, "-2": {"nearest_atoms_Å": {"S": [1.69], "Hf": [2.0, 2.25, 2.25]}, "largest_move_of_a_host_atom_Å": 0.91, "the_cell's_moment_μB": 0, "highest_filled_orbital": {"eV": 1.0, "percent_on_the_guest": 25}, "lowest_empty_orbital": {"eV": 2.16, "percent_on_the_guest": 0}}}}}, "structure": {"host": {"relaxed_in": "r²SCAN+rVV10", "relaxed_by": "our DFT code", "cell": {"a": 3.63, "c": 5.88}, "sites": [["Hf", "1a", 0, 0, 0], ["S", "2d", "1/3", "2/3", 0.2446]], "starting_structure": "a calculated one from the Materials Project"}, "defect_in_r²SCAN+rVV10": {"supercell_vectors_Å": [[10.891, 0.0, 0.0], [5.446, 9.432, 0.0], [0.0, 0.0, 11.76]], "the_16_nearest_atoms_from_the_guest_by_charge_Å": {"+4": [["S", -0.48, 0.27, 1.62], ["S", 1.01, 1.13, -0.82], ["S", -0.49, -1.43, -0.84], ["S", -2.45, 1.43, -1.13], ["Hf", 1.3, -0.72, -2.78], ["S", 3.12, 0.28, 1.83], ["S", 1.34, -2.83, 1.83], ["S", 3.01, -1.72, -1.17], ["Hf", -2.5, -0.62, -2.65], ["Hf", -0.69, 2.5, -2.63], ["Hf", 1.46, -0.84, 3.37], ["S", -0.58, 0.36, -3.99], ["S", 1.35, 3.41, 1.8], ["S", -2.29, -2.88, 1.79], ["Hf", -0.45, 2.53, 3.3], ["Hf", -2.42, -0.87, 3.29]], "+2": [["S", 0.19, 0.05, -1.53], ["Hf", -1.79, -1.05, 1.27], ["Hf", 0.08, 2.21, 1.22], ["Hf", 1.98, -1.07, 1.21], ["S", -1.73, 1.1, 2.58], ["S", 0.11, -2.07, 2.57], ["S", 1.9, 1.07, 2.53], ["S", -3.46, 0.02, -0.32], ["S", -1.7, -3.04, -0.32], ["S", -1.68, 3.13, -0.33], ["S", 1.9, -3.07, -0.34], ["S", 1.87, 3.13, -0.34], ["S", 3.67, 0.02, -0.34], ["S", -1.58, 1.09, -3.37], ["S", 0.2, -2.01, -3.37], ["S", 2.04, 1.12, -3.4]], "+1": [["S", -0.74, 0.41, 1.35], ["Hf", 1.72, 1.1, -1.15], ["Hf", -0.11, -2.05, -1.15], ["Hf", -1.96, 1.11, -0.93], ["S", 1.72, -1.0, -2.54], ["S", -0.19, 2.16, -2.43], ["S", -1.98, -0.94, -2.43], ["S", 3.44, 0.07, 0.38], ["S", 1.64, -3.04, 0.38], ["S", 1.66, 3.15, 0.39], ["S", -1.91, -3.03, 0.39], ["S", -1.95, 3.27, 0.44], ["S", -3.83, 0.04, 0.44], ["S", 1.65, -0.95, 3.46], ["S", -1.96, -0.97, 3.49], ["S", -0.14, 2.18, 3.5]], "0, not settled": [["S", -0.76, 0.4, 1.38], ["Hf", 1.63, 1.08, -1.09], ["Hf", -0.13, -1.98, -1.08], ["Hf", -1.92, 1.06, -0.77], ["S", 1.68, -1.0, -2.52], ["S", -0.23, 2.19, -2.4], ["S", -2.03, -0.94, -2.39], ["S", 3.44, 0.08, 0.42], ["S", 1.61, -3.06, 0.42], ["S", 1.63, 3.16, 0.43], ["S", -1.95, -3.03, 0.44], ["S", -1.98, 3.3, 0.48], ["S", -3.89, 0.03, 0.5], ["S", 1.6, -0.94, 3.52], ["Hf", 3.47, -2.02, -0.97], ["S", -0.2, 2.2, 3.56]], "-1": [["S", -1.0, -0.58, 1.2], ["Hf", 1.46, 0.85, -1.2], ["Hf", -2.0, 0.85, -0.72], ["Hf", -0.25, -2.16, -0.73], ["S", 1.51, -1.34, -2.44], ["S", -0.41, 1.99, -2.44], ["S", -2.09, -1.21, -2.23], ["S", 1.52, 2.9, 0.42], ["S", 3.27, -0.13, 0.42], ["S", 1.55, -3.31, 0.58], ["S", -2.09, 3.0, 0.58], ["S", 1.34, -1.3, 3.61], ["S", -0.48, 1.84, 3.61], ["S", -2.19, -3.43, 0.54], ["S", -4.07, -0.18, 0.54], ["Hf", 3.32, -2.25, -0.92]], "-2": [["S", -1.05, -0.61, 1.18], ["Hf", 1.39, 0.81, -1.2], ["Hf", -0.31, -2.11, -0.71], ["Hf", -1.99, 0.79, -0.71], ["S", 1.49, -1.36, -2.46], ["S", -0.44, 1.98, -2.46], ["S", 3.26, -0.16, 0.41], ["S", 1.49, 2.91, 0.4], ["S", -2.16, -1.24, -2.26], ["S", 1.51, -3.33, 0.56], ["S", -2.13, 2.98, 0.56], ["S", 1.29, -1.32, 3.6], ["S", -0.52, 1.81, 3.6], ["Hf", 3.27, -2.26, -0.93], ["Hf", -0.33, 3.98, -0.93], ["S", -2.24, -3.46, 0.53]]}}}, "notes": {"on all the methods": ["Charges from +4 to −2 were calculated, in a supercell of 54 atoms whose images lie 10.9 Å apart. There, at one mean-value k-point, away from Γ, VASP relaxed 130 defect structures with PBEsol, and then, with r²SCAN+rVV10, the best at each charge that the defect held. A relaxation stops, often at its first step in the second functional, once it is predicted to gain under 4 meV more in the first or 8 meV in the second (16 after its first step), and that gain is counted. One that runs out of steps may have up to 50 meV left. The size correction (after Kumagai and Oba) uses a static permittivity of 5 to 36 by axis. Of the structures in PBEsol, 84 began from random places, at charges of +4, +3, +2, +1, 0, −1 and −2, and 18 of these came to no usable end. Where PBEsol left other forms near the best there, the lowest few were relaxed in r²SCAN+rVV10 too. Last, five in PBEsol began from the best structure of a nearby charge. That stage found no clearly lower state that is counted. Since the first supercell's size can decide between close structures, seven more of them, at charges of +4, +3, +2 and +1, were relaxed in r²SCAN+rVV10 in a larger one too. No clearly lower state came of that.", "Only its likeliest places and some random ones were calculated, so a lower one may have been missed.", "A guest that takes a host atom's site, and leaves that atom between the others, can count as this defect too, but the search often misses such forms. The values aren't compared with those of the two as separate defects, which may cost less.", "Only the nearest neighbours are listed, so longer bonds may be left out.", "Every value leaves out spin–orbit coupling, which in r²SCAN+rVV10 hardly changes the host's gap.", "The host was relaxed with its symmetry kept. On a coarser k-mesh that both codes took, VASP's gap with the supercell's PAW files differs from our DFT code's in HSE06 by −0.019 eV (−1.0%), and in DD-RSH-CAM by −0.070 eV (−3.4%). The conduction-band bottom is set by our DFT code's gap, so depths below it from VASP's cells would change by as much against VASP's own.", "DD-RSH-CAM's share of exact exchange comes from the electronic permittivity in r²SCAN, and wasn't made self-consistent. Fitted to the screening in the random-phase approximation on r²SCAN's bands, its inverse range is 1.31 Å⁻¹.", "The search can still miss a lower structure. In 91 settled defects of a random sample, twelve further random starting structures at each charge that they held lowered the least energy at some Fermi level by over 0.1 eV in 11, in r²SCAN's first supercell. The median of those falls was 0.4 eV (17% of the gap), and the largest 1.9 eV. Counting unstable charges too, 27 of 424 states fell by over 0.1 eV. This record's values include no such further random structures.", "To scale any error here, 0.1 eV is 5.4% of this crystal's gap in HSE06. The tests and other runs of ours that the methods' notes cite mostly used earlier builds of the programs."], "on r²SCAN+rVV10": ["Aligned by the mean electrostatic potential, HSE06's valence-band top lies 0.30 eV below r²SCAN+rVV10's, and its conduction-band bottom 0.20 eV above r²SCAN+rVV10's, whose gap is 1.35 eV with the supercell's settings. Unless it is said below, a deep level stays put while those edges move, so its depth changes by that edge's shift.", "With r²SCAN+rVV10, VASP also relaxed the states that are stable or nearly so in a larger supercell, of 108 atoms whose images lie 13.9 Å apart, and corrected them likewise. That changed their energies by +0.97 eV at +4, +0.51 eV at +3, +0.25 eV at +2, +0.11 eV at +1, −0.04 eV at 0, −0.06 eV at −1 and −0.31 eV at −2. In that cell they and the perfect crystal were last relaxed with four k-points in place of one, which by itself changed their energies by up to 0.03 eV. The results include those changes, while the structures and the relaxation that follows a capture are the first cell's. Any other charge takes the change of the nearest one that was repeated. Counting from the valence-band top, the first cell alone gave (+4/+1) at 0.78 eV; (+1/0) at 0.84 eV; (0/−1) at 0.98 eV; (−1/−2) at 1.33 eV. A still larger cell might move (+4/+2), (+2/+1), (+1/0) and (−1/−2) by up to as much again, either way.", "The level (+4/+2) takes more than one electron at once, but there the charge +3 lies 0.05 eV higher, so near that a negative U isn't shown.", "At a charge of +2, it has 1 S at 1.54 Å, and one S atom has moved 1.2 Å away from it. At a charge of +1, with one unpaired electron and 63% of the atoms' spin on one C, one S and one Hf, it has 1 S at 1.59 Å, and one S atom has moved 1.1 Å away from it. At a charge of +4, it has 3 S at 1.72 Å. At a charge of 0, it has 1 S at 1.62 Å, and one S atom has moved 1.1 Å away from it. At a charge of −1, with one unpaired electron and 48% of the atoms' spin on one C and one S, it has 1 S at 1.66 Å, and one S atom has moved 0.9 Å away from it.", "At a charge of −1 the defect can capture a hole from the valence-band top, which frees 0.96 eV. The atoms then move, by 9.0 amu^½ Å in mass-weighted distance, and give 0.63 eV to phonons, so the emission peaks at 0.34 eV. Of that relaxation, 0.20 eV is the correction for the cell's size, mostly for the ions' polarisation beyond it. The motion and its forces are only those within the cell. By the forces that set off that motion, the phonons' mean energy is 40 meV. That makes the band 0.37 eV wide at half its height in the cold, and 0.46 eV at 300 K. The two states' parabolas cross 0.05 eV up, which is the classical barrier to capture without light. Any error in HSE06's gap passes into these energies. Stiff modes rule the phonons' mean energy, and far softer ones the atoms' motion, so that Huang–Rhys factor can't be trusted. By these energies so much of what the capture frees goes to phonons that it would hardly give light, so its peak and width are only for information. In our tests of an earlier version of this method in GaN, emission peaks were 0.15 to 0.9 eV too low, or 4 to 26% of its gap.", "At a charge of +4 at least one starting structure didn't settle, or moved atoms too far out for this cell, and is left out. The spin isn't settled, since in the first supercell, with two unpaired electrons the charge of 0 lies only about 0.11 eV higher than with none.", "The charges +1 and −1 are stable by 0.06 eV at most, which is within this method's error, so they may not all be stable. Its structure at a charge of −2 isn't described here, and may differ by bonds that are broken or made.", "The chemical potentials rest on energies at 0 K in r²SCAN+rVV10, by our DFT code, of the elements, the host and any competing phases, each relaxed within its symmetry and searched for lower magnetic states in small cells. Those phases were picked from lists of known and predicted crystals by earlier calculations and learned potentials' estimates, so one may have been missed. Unmeasured cells that seem to be only the host with a little of the guest weren't counted."], "on HSE06": ["Our DFT code then relaxed the perfect cell and eight of the defect's structures in HSE06, on the same lattice but without dispersion forces. The perfect cell's atoms moved by up to 0.01 Å, which gained 0.01 eV, and the defect's structures were given the same moves beforehand. The valence-band top and the gap of 1.86 eV are HSE06's by our DFT code for the crystal's own cell, whose atoms were relaxed likewise, but on a k-mesh and with its symmetry kept. That widened the gap by 0.01 eV.", "At each structure's end our DFT code searched for a lower electronic state, with the net spin free. The atoms were held in that search, so it can miss a state that is lower only once they have moved. For the states that count it found none more than 0.03 eV lower.", "With r²SCAN+rVV10, VASP also relaxed the states that are stable or nearly so in a larger supercell, of 108 atoms whose images lie 13.9 Å apart, and corrected them likewise. That changed their energies by +0.97 eV at +4, +0.51 eV at +3, +0.25 eV at +2, +0.11 eV at +1, −0.04 eV at 0, −0.06 eV at −1 and −0.31 eV at −2. In that cell they and the perfect crystal were last relaxed with four k-points in place of one, which by itself changed their energies by up to 0.03 eV. HSE06 wasn't run in that cell, and its energies at those charges are given the same changes. A still larger cell might move a level by up to as much again, either way. Any other charge takes the change of the nearest one that was repeated.", "As the Fermi level rises through the gap, the defect's charge goes from +4 to +3, then 0, then −1, then −2. (+4/+3) lies 0.45 eV above the valence-band top and 1.42 eV below the conduction-band bottom. (+3/0) lies 0.65 eV above the valence-band top and 1.22 eV below the conduction-band bottom. It takes more than one electron at once, but there the charge +2 lies 0.04 eV higher and +1 lies 0.01 eV higher, so near that a negative U isn't shown. (0/−1) lies 0.95 eV above the valence-band top and 0.92 eV below the conduction-band bottom. (−1/−2) lies 1.10 eV above the valence-band top and 0.76 eV below the conduction-band bottom.", "Counting from the valence-band top, the study from r²SCAN+rVV10's energies, in HSE06's gap of 1.85 eV on r²SCAN's structure, has (+4/+2) at 0.44 eV; (+2/+1) at 0.61 eV; (+1/0) at 0.69 eV; (0/−1) at 0.96 eV; (−1/−2) at 1.08 eV.", "At a charge of +3, with one unpaired electron and 46% of the atoms' spin on one C, it has 3 S at 1.73 to 1.76 Å. At a charge of +4, it has 3 S at 1.71 Å. At a charge of 0, it has 1 S at 1.61 Å, and one S atom has moved 1.1 Å away from it. At a charge of −1, with one unpaired electron and 49% of the atoms' spin on one C and one S, it has 1 S at 1.66 Å, and one S atom has moved 0.9 Å away from it. At a charge of −2, it has 1 S at 1.69 Å and 1 Hf at 2.00 Å, and one S atom has moved 0.9 Å away from it.", "At a charge of +2 it can rearrange, but the best such structure that was found misses being stable by 0.04 eV where it comes nearest: it has 1 S at 1.51 Å, and one S atom has moved 1.2 Å away from it.", "The defect's own relaxation in HSE06 gained 0.02 eV at +4, 0.02 eV at +3, 0.07 eV at +2, 0.04 eV at +1, 0.03 eV at 0, 0.02 eV at −1 and 0.02 eV at −2.", "At a charge of −1 the defect can capture a hole from the valence-band top, which frees 0.95 eV. The atoms then move, by 9.1 amu^½ Å in mass-weighted distance, and give 0.70 eV to phonons, so the emission peaks at 0.25 eV. Of that relaxation, 0.21 eV is the correction for the cell's size, mostly for the ions' polarisation beyond it. The motion and its forces are only those within the cell. By the forces that set off that motion, the phonons' mean energy is 47 meV. That makes the band 0.43 eV wide at half its height in the cold, and 0.50 eV at 300 K. The two states' parabolas cross 0.02 eV up, which is the classical barrier to capture without light. Any error in HSE06's gap passes into these energies. Stiff modes rule the phonons' mean energy, and far softer ones the atoms' motion, so that Huang–Rhys factor can't be trusted. By these energies so much of what the capture frees goes to phonons that it would hardly give light, so its peak and width are only for information. This hybrid's light, as it's calculated here, wasn't checked against measurement.", "At a charge of +4 at least one starting structure didn't settle, or moved atoms too far out for this cell, and is left out.", "The charge −1 is stable by only 0.08 eV, which is within this method's error, so it may not be stable at all."], "on DD-RSH-CAM": ["Our DFT code then relaxed the perfect cell and eight of the defect's structures in DD-RSH-CAM, on the same lattice but without dispersion forces. The perfect cell's atoms moved by up to 0.01 Å, which gained 0.02 eV, and the defect's structures were given the same moves beforehand. The valence-band top and the gap of 2.07 eV are DD-RSH-CAM's by our DFT code for the crystal's own cell, whose atoms were relaxed likewise, but on a k-mesh and with its symmetry kept. That hardly changed the gap. DD-RSH-CAM's share of exact exchange falls from 100% at short range to 13% at long range, which is the inverse of the crystal's electronic permittivity, and is half way between at 0.4 Å. Where a band edge is made of d levels whose shell isn't full, DD-RSH-CAM's gap can be far too wide: by 1 to 3 eV in the monoxides from MnO to NiO (Liu et al., 2020, J. Phys.: Condens. Matter 32, 015502). In our tests it is 0.7 eV too wide in TiO₂, whose shell is empty, and in LiCoO₂, whose cobalt has no moment, it is 6.5 eV where HSE06 gives 4.2.", "At each structure's end our DFT code searched for a lower electronic state, with the net spin free. The atoms were held in that search, so it can miss a state that is lower only once they have moved. For the states that count it found none more than 0.03 eV lower.", "With r²SCAN+rVV10, VASP also relaxed the states that are stable or nearly so in a larger supercell, of 108 atoms whose images lie 13.9 Å apart, and corrected them likewise. That changed their energies by +0.97 eV at +4, +0.51 eV at +3, +0.25 eV at +2, +0.11 eV at +1, −0.04 eV at 0, −0.06 eV at −1 and −0.31 eV at −2. In that cell they and the perfect crystal were last relaxed with four k-points in place of one, which by itself changed their energies by up to 0.03 eV. DD-RSH-CAM wasn't run in that cell, and its energies at those charges are given the same changes. A still larger cell might move a level by up to as much again, either way. Any other charge takes the change of the nearest one that was repeated.", "As the Fermi level rises through the gap, the defect's charge goes from +4 to +3, then +1, then 0, then −1, then −2. (+4/+3) lies 0.58 eV above the valence-band top and 1.48 eV below the conduction-band bottom. (+3/+1) lies 0.77 eV above the valence-band top and 1.30 eV below the conduction-band bottom.", "Counting from the valence-band top, the study from r²SCAN+rVV10's energies, in HSE06's gap of 1.9 eV, has (+4/+2) at 0.44 eV; (+2/+1) at 0.61 eV; (+1/0) at 0.69 eV; (0/−1) at 0.96 eV; (−1/−2) at 1.08 eV. That puts (+4/+2) 1.42 eV, (+2/+1) 1.24 eV, (+1/0) 1.17 eV, (0/−1) 0.89 eV and (−1/−2) 0.77 eV below HSE06's conduction-band bottom.", "At a charge of +3, with one unpaired electron and 47% of the atoms' spin on one C, it has 3 S at 1.73 to 1.76 Å. At a charge of +1, with one unpaired electron and 64% of the atoms' spin on one C, one S and one Hf, it has 1 S at 1.57 Å, and one S atom has moved 1.1 Å away from it. At a charge of +4, it has 3 S at 1.71 Å. At a charge of 0, it has 1 S at 1.61 Å, and one S atom has moved 1.1 Å away from it. At a charge of −1, with one unpaired electron and 50% of the atoms' spin on one C and one S, it has 1 S at 1.66 Å, and one S atom has moved 0.9 Å away from it.", "At a charge of +2 it can rearrange, but the best such structure that was found misses being stable by 0.03 eV where it comes nearest: it has 1 S at 1.51 Å, and one S atom has moved 1.2 Å away from it.", "The defect's own relaxation in DD-RSH-CAM gained 0.02 eV at +4, 0.01 eV at +3, 0.07 eV at +2, 0.04 eV at +1, 0.03 eV at 0, 0.02 eV at −1 and 0.01 eV at −2.", "The atoms then move, by 9.1 amu^½ Å in mass-weighted distance, and give 0.70 eV to phonons, so the emission peaks at 0.37 eV. Of that relaxation, 0.21 eV is the correction for the cell's size, mostly for the ions' polarisation beyond it. The motion and its forces are only those within the cell. By the forces that set off that motion, the phonons' mean energy is 52 meV. That makes the band 0.45 eV wide at half its height in the cold, and 0.51 eV at 300 K. The two states' parabolas cross 0.05 eV up, which is the classical barrier to capture without light. Any error in DD-RSH-CAM's gap passes into these energies. Stiff modes rule the phonons' mean energy, and far softer ones the atoms' motion, so that Huang–Rhys factor can't be trusted. By these energies so much of what the capture frees goes to phonons that it would hardly give light, so its peak and width are only for information. This hybrid's light, as it's calculated here, wasn't checked against measurement.", "At a charge of +4 at least one starting structure didn't settle, or moved atoms too far out for this cell, and is left out.", "The charge −1 is stable by only 0.09 eV, which is within this method's error, so it may not be stable at all."]}, "run_times": ["HSE06 single point, with a search for lower states, in our DFT code, 2 runs (54 to 55 atoms): 217 to 846 s each on 8 vCPUs (AMD EPYC, Intel Xeon).", "HSE06 relaxation, with a search for lower states, in our DFT code, 9 runs (54 to 55 atoms): 204 to 2,163 s each on 8 vCPUs (AMD EPYC, Intel Xeon).", "HSE06 band edges of the host in our DFT code, 2 runs (3 atoms): 14 to 30 s each on 16 vCPUs (Intel Xeon).", "HSE06 relaxation of the host's own cell in our DFT code (3 atoms): 13 s on 8 vCPUs (Intel Xeon).", "DD-RSH-CAM single point, with a search for lower states, in our DFT code, 2 runs (54 to 55 atoms): 271 to 1,031 s each on 8 vCPUs (AMD EPYC, Intel Xeon).", "DD-RSH-CAM relaxation, with a search for lower states, in our DFT code, 9 runs (54 to 55 atoms): 452 to 2,330 s each on 8 vCPUs (AMD EPYC, Intel Xeon).", "DD-RSH-CAM band edges of the host in our DFT code, 2 runs (3 atoms): 13 to 16 s each on 16 vCPUs (AMD EPYC, Intel Xeon).", "DD-RSH-CAM relaxation of the host's own cell in our DFT code (3 atoms): 11 s on 8 vCPUs (AMD EPYC).", "HSE06 single point of a reference in our DFT code (4 atoms): 16 s on 8 vCPUs (AMD EPYC).", "r²SCAN+rVV10 single point, with a search for lower states, in our DFT code, 7 runs (54 to 55 atoms): 68 to 242 s each on 8 vCPUs (AMD EPYC, Intel Xeon).", "r²SCAN+rVV10 single point of a reference in our DFT code (4 atoms): 4 s on 8 vCPUs (AMD EPYC).", "G₀W₀ of the host in our DFT code (3 atoms): 38 s on 16 vCPUs (Intel Xeon).", "G₀W₀ of a doped supercell in our DFT code, 3 runs (55 atoms): 91 to 114 s each on 16 vCPUs (AMD EPYC, Intel Xeon)."]}